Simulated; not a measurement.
{"formula": "Zr2FeCo6", "space_group": "C2/m", "property": "relaxed structure and formation energy", "method": {"name": "r²SCAN", "program": "dft", "known_error": "On magnetic metals in our tests, it missed measured formation enthalpies by 0.08 eV per atom and volumes by 2% on average. Its competing phases and elements may have used any of our builds. Put on one zero, their energies agreed within 0.13 meV per atom in nine of ten, but about one magnetic run in fifty ended in another state."}, "notes": ["A learned potential took the relaxation's first steps, and DFT finished it. No distortion of lower symmetry was looked for, except any that an order of spins or orbitals brings, so the crystal may be unstable against one.", "The hull is built from a list of measured and predicted phases of these elements, in the same method. Most of those were relaxed by a learned potential and then loosely by DFT, which in a few left the potential's cell as it was.", "In our tests the cohesive energies of 22 transition metals missed by 0.4 eV per atom on average, and a compound carries its elements' errors in proportion.", "The states at the Fermi level are averaged over about 0.1 eV.", "A label such as Co1 counts that element's sites, in the structure's order.", "The formation energy is relative to ω-Zr (lower in r²SCAN than its usual form), ferromagnetic bcc Fe and ferromagnetic fcc Co (lower in r²SCAN than its usual form).", "Our list of phases has no other structure of this formula, so none was compared.", "r²SCAN puts the magnetic metals Cr, Fe and Co too low in energy beside many of their compounds, so one that has been made can seem unstable, most of all where that element is among its competing phases. In our tests, the formation energies of CoSb, Co₂P, Zr₂Co, HfCo₂, FeGe, FeSi and Cr₃Si lay about 0.1 to 0.2 eV per atom above measured ones, but those of Pt's alloys with Cr or Fe (CrPt₃, FePt, FePt₃ and Fe₃Pt) lay about as far below.", "r²SCAN can give a metal moments that are too large, or that the real one lacks, and can choose the wrong order."], "values": {"formation_energy_eV_per_atom": -0.153, "energy_above_hull_meV_per_atom": 73, "cohesive_energy_eV_per_atom": 5.09, "band_gap_eV": 0.0, "states_at_fermi_level_per_eV_per_atom": 0.8, "unenhanced_sommerfeld_coefficient_mJ_per_K2_per_mol_of_atoms": 1.9, "density_g_per_cm3": 8.26, "volume_Å3_per_atom": 13.22, "magnetic_order": "ferromagnetic", "kind_of_order_is_decided_in_this_method": true, "net_moment_μB_per_formula_unit": 10.87, "dimensions_of_bonding": 3, "is_polar": false, "nearest_neighbours_Å": {"Fe–Co": 2.36, "Co–Co": 2.39, "Zr–Co": 2.77}, "neighbours": {"Zr": "12 Co at 2.77 to 2.87 Å, 2 Fe at 2.89 and 2.90 Å and 2 Zr at 3.26 and 3.31 Å", "Fe": "8 Co (4 at 2.36 and 4 at 2.52 Å) and 4 Zr (2 at 2.89 and 2 at 2.90 Å) [icosahedron]", "Co1": "2 Fe at 2.36 Å, 6 Co (2 at 2.39 and 4 at 2.53 Å) and 4 Zr at 2.87 Å [icosahedron]", "Co2": "7 Co at 2.42 to 2.75 Å, 1 Fe at 2.52 Å and 4 Zr at 2.77 to 2.81 Å"}, "lowest_mixture_of_other_formulas": [{"formula": "Zr6Co23", "space_group": "Fm-3m", "share_of_atoms": 0.569, "formation_energy_eV_per_atom": -0.195, "structure_is_from": "the Materials Project"}, {"formula": "FeCo", "space_group": "Pm-3m", "share_of_atoms": 0.222, "formation_energy_eV_per_atom": -0.219, "structure_is_from": "the Materials Project"}, {"formula": "ZrCo", "space_group": "Pm-3m", "share_of_atoms": 0.209, "formation_energy_eV_per_atom": -0.318, "structure_is_from": "the Materials Project"}], "energy_above_that_mixture_meV_per_atom": 73}, "structure": {"cell": {"a": 4.776, "b": 8.157, "c": 6.335, "beta": 105.35}, "sites": [["Zr", "4i", 0.4048, 0, 0.7328], ["Fe", "2a", 0, 0, 0], ["Co", "4e", 0.25, 0.25, 0], ["Co", "8j", 0.1205, 0.1662, 0.3474]], "relaxed_in": "r²SCAN", "before_relaxation": {"source": "a calculated one, made by putting other elements into a structure from the Materials Project or the Crystallography Open Database and relaxing it with the learned potential PET-OMat", "space_group": "C2/m", "cell": {"a": 4.716, "b": 8.24, "c": 6.288, "beta": 106.14}, "sites": [["Zr", "4i", 0.3969, 0, 0.7297], ["Fe", "2a", 0, 0, 0], ["Co", "4e", 0.25, 0.25, 0], ["Co", "8j", 0.1267, 0.1687, 0.3457]]}}, "run_times": {"relaxation_and_ground_state": ["The learned potential PET-OMat, first guess at the structure, which DFT may not use (9 atoms): 10 s on 4 vCPUs (Intel Xeon).", "r²SCAN single point (9 atoms, 80 k-points, spin-polarised): 46 s on 4 vCPUs (AMD EPYC).", "r²SCAN single point (9 atoms, 384 k-points, spin-polarised, light settings): 31 s on 16 vCPUs (AMD EPYC).", "r²SCAN relaxation, 5 runs (spin-polarised): from 30 s (9 atoms, 384 k-points, 7 steps) to 67 s (18 atoms, 192 k-points, 8 steps) on 16 vCPUs (AMD EPYC), summing to 4.1 min.", "r²SCAN single point, 2 runs: 17 s (9 atoms, 384 k-points, light settings) and 35 s (18 atoms, 42 k-points, spin-polarised) on 4 vCPUs (AMD EPYC).", "r²SCAN single point, 16 runs (spin-polarised): from 10 s (9 atoms, 384 k-points, light settings) to 82 s (18 atoms, 180 k-points, light settings) on 16 vCPUs (AMD EPYC), summing to 5.9 min.", "r²SCAN single point with band energies, 2 runs (9 atoms, 756 k-points, spin-polarised): 25 s (bands at 255 k-points) and 36 s (bands at 254 k-points) on 16 vCPUs (AMD EPYC).", "Together these used 3.2 vCPU-hours."]}}